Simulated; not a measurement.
{"formula": "TiFeSi2", "space_group": "Pbam", "property": "magnetic ordering temperature, exchange couplings and magnons", "method": {"name": "r²SCAN linear response, with a classical Monte Carlo", "program": "The DFT code and UppASD 6.0.2"}, "notes": ["The spins are turned slightly, with all the electrons free to relax, and the energy is mapped on E = −Σ J e·e over pairs of unit vectors, so a positive J favours parallel spins.", "The response is on a k-mesh of 192 points, with 492 empty bands and a smearing of 0.1 eV.", "The Curie–Weiss temperature is much rougher than an ordering temperature, and can have the wrong sign where couplings compete.", "A coupling's neighbours are the number of such pairs that an atom of its first site has, on average.", "An element's sites are numbered as they come in the structure.", "The remaining notes are on the crystal's structure and ground state.", "r²SCAN can give a metal moments that are too large, or that the real one lacks, and can choose the wrong order."], "caution": "Some of these results are doubtful; see the notes after them.", "values": {"neel_temperature_K": 218, "mean_field_temperature_K": 550, "curie_weiss_temperature_K": 313, "model_keeps_the_order": true, "magnon_bandwidth_meV": 366, "fastest_magnon_speed_km_per_s": 26, "slowest_magnon_speed_km_per_s": 18, "mean_spins_with_what_they_induce_μB": {"Fe1": 1.58, "Fe2": 1.28}, "chief_couplings": [{"pair": "Fe1–Fe2", "distance_Å": 2.46, "neighbours": 2, "spins": "parallel", "J_meV": 69.2}, {"pair": "Fe1–Fe1", "distance_Å": 3.74, "neighbours": 1, "spins": "opposed", "J_meV": -22.2}, {"pair": "Fe1–Fe1", "distance_Å": 3.89, "neighbours": 1, "spins": "opposed", "J_meV": -38.0}, {"pair": "Fe2–Fe2", "distance_Å": 3.8, "neighbours": 1, "spins": "opposed", "J_meV": -12.5}, {"pair": "Fe2–Fe2", "distance_Å": 3.83, "neighbours": 1, "spins": "opposed", "J_meV": -12.4}, {"pair": "Fe2–Fe2", "distance_Å": 4.91, "neighbours": 1, "spins": "parallel", "J_meV": 17.0}, {"pair": "Fe2–Fe2", "distance_Å": 5.47, "neighbours": 2, "spins": "parallel", "J_meV": 3.4}, {"pair": "Fe2–Fe2", "distance_Å": 6.22, "neighbours": 1, "spins": "opposed", "J_meV": 6.7}, {"pair": "Fe2–Fe2", "distance_Å": 6.22, "neighbours": 3, "spins": "opposed", "J_meV": 0.7}]}, "structure": {"cell": {"a": 8.588, "b": 9.379, "c": 7.628}, "sites": [["Ti", "4g", 0.1704, 0.1796, 0], ["Ti", "8i", 0.1709, 0.4554, 0.2378], ["Fe", "4e", 0, 0, 0.2451], ["Fe", "8i", 0.0859, 0.7496, 0.2492], ["Si", "4g", 0.0372, 0.6211, 0], ["Si", "4g", 0.1276, 0.8969, 0], ["Si", "4h", 0.0369, 0.6241, 0.5], ["Si", "4h", 0.1254, 0.9049, 0.5], ["Si", "8i", 0.1671, 0.1835, 0.3465]], "relaxed_in": "r²SCAN", "starting_structure": "a measured one from the Crystallography Open Database"}, "ground_state": {"method": "r²SCAN", "program": "dft", "energy_above_hull_meV_per_atom": 0, "magnetic_order": "antiferromagnetic"}, "notes_on_the_results": {"notes": ["In this calculation it is a metal. The moment on Ti2 (0.25 μB) counts as induced, and not as a spin.", "All of one atom's couplings add up to: Fe1 +188, Fe2 +104 meV. In such a sum each counts as positive where it favours this order. The model fades them out between 7 and 14 Å, and each sum is of the faded ones, though the chief couplings are given whole. In the model, parallel spins lie 25 meV per spin above this order, with the structure held.", "In the model this order is stable against every small turn, so no spiral, canting or other order lies lower.", "The magnons are from linear spin-wave theory without anisotropy. The higher magnons would be broadened by the electrons' spin flips."]}, "run_times": {"this_property": ["r²SCAN single point (48 atoms, 36 k-points, spin-polarised, light settings): 44 s on 16 vCPUs (AMD EPYC).", "r²SCAN single point with exchange couplings (48 atoms, 192 k-points, spin-polarised): 7.4 h on 32 vCPUs (Intel Xeon).", "UppASD, classical Heisenberg Monte Carlo temperature scan with the model's ground state and spin waves (12 spins and 1,316 couplings per cell, supercells of some thousands of spins): 38 s on 16 vCPUs (AMD EPYC).", "Together these used 238 vCPU-hours."]}}